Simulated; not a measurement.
{"formula": "Mn3OF5", "space_group": "C2/m", "property": "lattice thermal conductivity", "of": {"temperature_K": 600}, "method": {"name": "the phonons' Boltzmann equation with three-phonon, four-phonon and isotope scattering but none by spins, and wave-like tunnelling between branches, on forces from r²SCAN+U", "program": "The DFT code, phono3py 4.13 and FourPhonon 1.3, with our own scripts for the force constants", "known_error": "In our test of r²SCAN near 300 K on 7 crystals with such strongly damped phonons, it was typically a factor of 1.4 from the measured value, and mostly too low. None of those was a metal or a magnet, or held hydrogen."}, "notes": ["The crystal is taken as perfectly ordered, and any mixing of its elements on one kind of site, as in a solid solution, would usually lower the conductivity, and greatly if their masses differ widely.", "The conductivity is a mean over directions, for the perfect lattice as it is at 0 K, whether or not that survives to this temperature.", "The force constants were fitted to the forces in 40 randomly displaced supercells, with Born charges found by perturbation theory with PBEsol+U, on the crystal as relaxed in that, with a U of 3.9 eV on Mn.", "The forces are those of the antiferromagnetic state that was calculated, at 0 K. Heat that the spins carry is left out, and so is their scattering of phonons. That scattering would lower the lattice's part, above all where the spins are disordered. In our test at 300 K, MnF₂, MnO and MnTe, and NiO and Fe₂O₃ with a U, came out at 0.7 to 1.4 times their measured conductivities, but Cr₂O₃ at 3.4 times.", "The strongest bonds set the cubic forces' share, which says little of a loosely held atom.", "The carriers' medians are weighted by the heat that each mode carries, and that of the free path needn't be the product of the other two. These medians follow whichever modes still carry the heat, so more scattering can raise them.", "Branches are counted from the lowest at each wavevector.", "The phonons' mesh has 350 wavevectors, and a listed mode's share of the heat is that of all its equivalent wavevectors together. The modes nearest Γ also stand for the longer waves that the mesh misses, so their shares, and those of the lowest frequencies, depend on the mesh. The four-phonon rates are sampled at random, so the lifetime and share of a mode that is scattered mostly that way can be far off.", "Tunnelling between branches is in the conductivity, and is left out of the shares of the heat and of the medians.", "An element's sites are numbered in the order in which the structure lists them.", "The heat capacity and the diffusivity too are the vibrations' alone.", "Wavevectors q are in the reciprocal axes of the conventional cell.", "The remaining notes are on the crystal's structure and ground state.", "In our tests on five chlorides and bromides, the gap in r²SCAN with a U was up to 1.5 eV too narrow. We have tested no fluoride, whose gap may be several eV too narrow.", "r²SCAN+U can choose the wrong magnetic order, or give one to a crystal that really has none."], "caution": "Some of these results are doubtful; see the notes after them.", "values": {"conductivity_W_per_m_K": 2.6, "conductivity_by_axis_W_per_m_K": {"a": 2.8, "b": 2.3, "c": 2.4}, "principal_conductivities_W_per_m_K": [2.2, 2.3, 3.3], "isotopically_pure_conductivity_W_per_m_K": 2.6, "conductivity_in_100_nm_grains_W_per_m_K": 2.4, "conductivity_by_axis_within_one_100_nm_grain_W_per_m_K": {"a": 2.6, "b": 2.1, "c": 2.2}, "frequency_below_which_heat_is_carried_in_100_nm_grains_cm-1": {"50%": 77, "90%": 200}, "percent_of_heat_by_the_lowest_three_branches_in_100_nm_grains": 56, "lattice_thermal_diffusivity_mm2_per_s": 0.83, "isochoric_heat_capacity_MJ_per_m3_K": 3.18, "heat_carriers": {"median_free_path_nm": 6.5, "median_speed_km_per_s": 2.7, "median_lifetime_ps": 1.9, "percent_of_heat_capacity_that_carries_half_the_heat": 1.5}, "frequency_below_which_heat_is_carried_cm-1": {"50%": 70, "90%": 195}, "percent_of_heat_by_frequency_cm-1": {"0 to 25": 10, "25 to 50": 19, "50 to 75": 24, "75 to 100": 16, "100 to 125": 9, "125 to 150": 6, "150 to 175": 3, "175 to 200": 5, "200 to 225": 3, "225 to 250": 1, "over 250": 4}, "percent_of_heat_by_branch": {"1": 29, "2": 22, "3": 8, "4": 6, "5": 2, "6": 4, "7 to 54": 28}, "modes_that_carry_the_most_heat": [{"branch": 2, "at": "q = (0, 1/7, 0)", "equivalent_wavevectors": 2, "frequency_cm-1": 20, "speed_km_per_s": 2.9, "lifetime_ps": 30, "percent_of_heat": 2.2}, {"branch": 1, "at": "q = (1/5, 0, 0)", "equivalent_wavevectors": 2, "frequency_cm-1": 22, "speed_km_per_s": 2.9, "lifetime_ps": 24, "percent_of_heat": 2.0}, {"branch": 4, "at": "q = (0, 0, 1/5)", "equivalent_wavevectors": 2, "frequency_cm-1": 62, "speed_km_per_s": 6.1, "lifetime_ps": 4.3, "percent_of_heat": 2.0}, {"branch": 2, "at": "q = (1/5, 1/7, −1/5)", "equivalent_wavevectors": 4, "frequency_cm-1": 45, "speed_km_per_s": 5.3, "lifetime_ps": 3.5, "percent_of_heat": 1.9}, {"branch": 1, "at": "q = (1/5, 1/7, 0)", "equivalent_wavevectors": 4, "frequency_cm-1": 27, "speed_km_per_s": 3.1, "lifetime_ps": 10.0, "percent_of_heat": 1.6}, {"branch": 1, "at": "q = (0, 0, 1/5)", "equivalent_wavevectors": 2, "frequency_cm-1": 24, "speed_km_per_s": 2.7, "lifetime_ps": 19, "percent_of_heat": 1.6}, {"branch": 1, "at": "q = (0, 1/7, 0)", "equivalent_wavevectors": 2, "frequency_cm-1": 12, "speed_km_per_s": 1.7, "lifetime_ps": 60, "percent_of_heat": 1.5}, {"branch": 3, "at": "q = (1/5, 1/7, 0)", "equivalent_wavevectors": 4, "frequency_cm-1": 63, "speed_km_per_s": 5.9, "lifetime_ps": 2.3, "percent_of_heat": 1.4}], "heat_capacity_weighted_anharmonic_linewidth_percent_of_frequency": 7.1, "cubic_forces_at_classical_thermal_displacements_percent_of_harmonic": 29, "four_phonon_percent_of_heat_carrying_phonons_scattering": 19, "tunnelling_percent_of_conductivity": 31}, "structure": {"cell": {"a": 9.264, "b": 7.018, "c": 7.426, "beta": 111.41}, "sites": [["Mn", "2a", 0, 0, 0], ["Mn", "2c", 0, 0, 0.5], ["Mn", "4i", 0.3406, 0, 0.8225], ["Mn", "4i", 0.3518, 0, 0.3452], ["O", "4i", 0.4358, 0, 0.6188], ["F", "4g", 0, 0.2958, 0], ["F", "4i", 0.1273, 0, 0.3107], ["F", "4i", 0.2508, 0, 0.0551], ["F", "8j", 0.162, 0.1923, 0.6813]], "relaxed_in": "r²SCAN+U (U = 1.7 eV on Mn)", "starting_structure": "a calculated one from the Materials Project"}, "ground_state": {"method": "r²SCAN+U", "program": "dft", "energy_above_hull_meV_per_atom": 21, "magnetic_order": "antiferromagnetic"}, "notes_on_the_results": {"notes": ["The direction of the lowest principal value lies 22° from c.", "The conductivity would be 18% higher without four-phonon scattering, and unchanged in the relaxation-time approximation.", "Our own correction for the longest sound waves, which phono3py's mesh samples poorly, gives 8% of the conductivity.", "The grains' walls are taken to scatter every phonon. The conductivity in grains includes 0.83 W/(m K) of tunnelling, which was calculated again with the walls' scattering added to the modes' widths. The values by axis within one grain include tunnelling.", "Tunnelling isn't calculated again for the mean values without four-phonon scattering and with one isotope of each element, but is held at 0.83 W/(m K).", "By the fitted force constants, the lowest optical mode at Γ is 59 cm⁻¹, with 86% of its kinetic energy on F (50% on F4 and 21% on F2) and 12% on O; and the lowest mode of the waves that double the cell, at q = (0, 0, 1/2), is 50 cm⁻¹, moving the atoms mostly along b, with 60% of its kinetic energy on Mn (40% on Mn2 and 20% on Mn4) and 38% on F (20% on F4 and 13% on F2). A mode can be low because its atoms are heavy, so these shares needn't show which atom is held most loosely.", "At 600 K its phonons are strongly damped. Heat then also shifts their frequencies, which is left out, and can change the value by a third or more.", "A separate calculation of its harmonic spectrum, by frozen waves, found no imaginary mode at its own wavevectors."]}, "run_times": {"this_property": ["Drawing of randomly displaced supercells: 3 s on 4 vCPUs (Intel Xeon).", "r²SCAN+U single point, 34 runs (spin-polarised): from 70 s (108 atoms, 2×2×2 k-mesh) to 9.3 min (180 atoms, 9 k-points) on 16 vCPUs, summing to 1.8 h.", "r²SCAN+U single point, 8 runs (spin-polarised): from 2.3 min (108 atoms, 4 k-points) to 9.1 min (144 atoms, 4 k-points) on 4 vCPUs, summing to 29 min.", "r²SCAN+U single point, 2 runs (spin-polarised): 5 s (144 atoms, 4 k-points) and 5 s (108 atoms, 2×2×2 k-mesh) on one H100 GPU.", "PBEsol+U single point, 2 runs (36 atoms, 24 k-points, spin-polarised): 14 to 37 s each on 4 vCPUs (AMD EPYC).", "PBEsol+U single point (36 atoms, 100 k-points, spin-polarised): 26 s on 16 vCPUs (AMD EPYC).", "PBEsol+U search for the lowest filling of the orbitals (36 atoms, 6 k-points, spin-polarised, light settings): 17 s on 4 vCPUs (AMD EPYC).", "PBEsol+U relaxation (36 atoms, 24 k-points, spin-polarised, 5 steps): 18 s on 16 vCPUs (AMD EPYC).", "PBEsol+U single point with band energies, 3 runs (36 atoms, 100 k-points, spin-polarised): from 38 s (bands at 20 k-points) to 49 s (bands at 53 k-points) on 16 vCPUs (AMD EPYC), summing to 2.3 min.", "PBEsol+U DFPT permittivity and Born charges with their ground state (36 atoms, 60 k-points, further k-points of its own for the field's response, spin-polarised): 12 min on 16 vCPUs (Intel Xeon).", "phono3py and FourPhonon, phonon Boltzmann transport with three-phonon scattering and randomly sampled four-phonon processes, after a fit of force constants to given forces (18 atoms, 350 three-phonon q-points): 4.2 min on 16 vCPUs (AMD EPYC).", "Together these used 36 vCPU-hours and 10 s of an H100."]}}